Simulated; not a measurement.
{"formula": "Cu2GaAlSe4", "space_group": "I-4", "property": "large polarons", "method": {"name": "r²SCAN, by Fröhlich's model and Feynman's solution of it, from the band masses, the Born charges and the vibrations at Γ", "program": "dft", "known_error": "In our tests on six simple semiconductors and halides, the electrons' coupling lay within 20% of the value that follows from measurements in five (listed by Devreese, arXiv:cond-mat/0004497) and was half of it in CuCl (whose measured phonon we took from memory), and holes, edges of d or f bands and compounds of Pb, Bi or Po weren't tested."}, "notes": ["Spin–orbit coupling is left out. Where an edge is made of the levels of Se, other than s levels, it can change that carrier's mass severalfold, and the other values change with the mass.", "Masses are in electron masses, at the polar phonons' energy from each band edge, and α is the Fröhlich coupling. The model leaves out short-range forces, which can trap a carrier whatever its α.", "The remaining notes are on the crystal's structure and ground state.", "r²SCAN puts Cu's and Ag's filled d levels too high, so such a compound's gap is typically 0.6 to 1.1 eV too narrow, and can close."], "caution": "Some of these results are doubtful; see the notes after them.", "structure": {"cell": {"a": 5.603, "c": 11.067}, "sites": [["Cu", "2a", 0, 0, 0], ["Cu", "2c", 0, 0.5, 0.25], ["Ga", "2b", 0, 0, 0.5], ["Al", "2d", 0, 0.5, 0.75], ["Se", "8g", 0.2483, 0.2494, 0.8741]], "relaxed_in": "r²SCAN", "starting_structure": "a calculated one from the Materials Project"}, "values": {"electron_frohlich_coupling": 0.183, "electron_polaron_binding_meV": 6.3, "electron_polaron_mass_m_e": 0.13, "hole_frohlich_coupling": 0.391, "hole_polaron_binding_meV": 13, "hole_polaron_mass_m_e": 0.69, "mean_longitudinal_polar_phonon_meV": 34}, "ground_state": {"method": "r²SCAN", "program": "dft", "energy_above_hull_meV_per_atom": 1, "magnetic_order": "none"}, "notes_on_the_results": {"notes": ["ε∞ is 8.12 and ε₀ is 10.3, and 1/ε∞ − 1/ε₀, as a mean over directions, is 0.0256. The longitudinal polar modes that screen most lie between 24 and 45 meV.", "Electrons, at Γ: the conductivity mass is 0.13, and α uses ⟨√m⟩² = 0.13. Summed over the polar modes, α is 0.18, and with a mean phonon of 34 meV the length √(ħ/2mω) is 29.8 Å. The polaron is bound by 6.3 meV, and its mass is 0.13.", "Holes, at Γ: the conductivity mass is 0.63, and α uses ⟨√m⟩² = 0.59. Summed over the polar modes, α is 0.39, and with a mean phonon of 34 meV the length √(ħ/2mω) is 13.7 Å. The polaron is bound by 13.5 meV, and its mass is 0.69. With the band's anisotropy, the coupling adds to the polaron's mass, to first order, as α = 0.47 would in a round band. By direction and band, the masses run from about 0.17 to 0.89 or more, so one mass stands for them only roughly.", "Each band within 0.12 eV of an edge is calculated out to 0.4 Å⁻¹ from it, and interpolated smoothly between the calculated directions. The conductivity mass is from the carriers' mean squared speed in those bands, by Boltzmann's weights. Their kT is set to two fifths of the phonons' energy, so that a parabolic band's current would be carried at that energy.", "For the coupling and the range of masses, a band is taken as a parabola in each direction, which understates α and the polaron's mass where it flattens further out. Where it doesn't reach the phonons' energy, the parabola is fitted where it comes nearest to that, and is rough. In the coupling, a split-off band counts by its Boltzmann factor at 300 K, or is left out if it's over 0.04 eV away and flat in some direction. A polaron's mass is the conductivity mass times the factor that Feynman's whole solution gives for the ellipsoid that best fits its band.", "With so narrow a calculated gap, ε∞ and a light band's mass can be far off, and the polarons' values with them."]}, "run_times": {"this_property": ["r²SCAN DFPT Γ-point phonons, permittivity and Born charges with their ground state (8 atoms, 128 k-points, 1,008-point k-mesh for the field's response in a reduced basis): 8.7 min on 16 vCPUs (AMD EPYC).", "r²SCAN single point with band energies, 2 runs (8 atoms, 128 k-points): 12 s (bands at 49 k-points) and 58 s (bands at 169 k-points) on 4 vCPUs.", "Together these used 2.4 vCPU-hours."]}}